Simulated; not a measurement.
{"material": "Hf0.5Zr0.5O2 with Ca on 3.12% of the cation sites and compensating vacancies on 1.56% of the O sites, as a (111) film at 0% biaxial strain", "series": ["Hf0.5Zr0.5O2 with 1 X on cation sites and 1 anion vacancy, in a cell of 32 formula units, as a (111) film at 0% strain: the element X changes", "Fluorite oxides with 1 Ca on cation sites and 1 anion vacancy, in a cell of 32 formula units, as a (111) film at 0% strain: the host changes", "Hf0.5Zr0.5O2 with n Ca on cation sites and n anion vacancies, in a cell of 32 formula units, as a (111) film at 0% strain: the number n changes", "Hf0.5Zr0.5O2 with 1 Ca on cation sites and 1 anion vacancy, in a cell of 32 formula units, as a (111) film: the strain changes"], "method": "Plane-wave PAW DFT in our DFT code, with static nuclei, in a neutral periodic cell of 32 formula units, Zr16Hf15CaO63. Structures were searched with the learned potential PET-MAD, which also proposed the steps, and relaxed on r²SCAN+rVV10's forces at the k-point (¼, ¼, ¼). Values in r²SCAN, PBEsol and LDA are each relaxed again in that functional, on its own lattice, and HSE06's are single points on the r²SCAN+rVV10 structures. Energies, gaps and charges are taken on four k-points that include Γ, after a search for lower electronic states, which also tries spin in the main method, and in the others if the gap is narrow. A gap is between the last filled and the first empty level there, a defect's included. The smooth cutoff is centred at 570 eV, or 510 eV in HSE06. The film is a bulk cell with no surfaces, whose plane is held at this strain from the same composition's stress-free polar phase (positive is tensile). It can stretch and shear out of that plane. The polar phase's long axis is a, its polar and spacer layers alternate along b, and its polar axis is c. Space groups are those of the pure oxides. Each phase was tested for a plateau by relaxing its atoms further, towards 0.001 eV/Å, and then its cell if they moved, and any fall of over 0.5 meV per formula unit was kept. The cations are in one fixed quasi-random arrangement. Coordinations are Hoppe's effective ones, with their weighted bond lengths. PET-MAD tried each compensating vacancy or guest anion on each site in turn, separately in each stress-free phase. The search for the tetragonal phase leans against forms in which Hf and Zr lose their eighth bond, and of two searches for a sevenfold phase, one that keeps it whole is preferred to one that half collapses. Each rival phase is clamped to the same plane, in the lowest of the orientations that fit it best. The polar phase has the film's named orientation, and is listed again in its own lowest one, which is the fair match for its rivals. Lattices are in the first one's axes. The orientations that are tried follow the pure phase's shape and symmetry, so with dopants or vacancies an untried one can lie lower. The other methods keep the main one's orientations, which needn't be their lowest, as the functionals differ in how far they favour a denser one. A phase that wasn't found may last in an orientation that fits less well. Two cells' levels are lined up by the mean electrostatic potential at their O atoms. There is no vibrational, surface or interface energy.", "known_errors": ["The checks against measurements give mean differences, for r²SCAN+rVV10 unless another method is named. Our marks were set beforehand. A value's is in brackets, and changes between compositions or stresses have to be within 50% of their size, with 80% going the right way.", "The polar phase's lattice constants, against measured ones of HfO2 with Ce, Y or Zr and of ZrO2: 0.6% off on 16 values (mark 1%). This met our marks.", "The HSE06 gap, against a film of Hf0.5Zr0.5O2: 6% too high on 1 value (mark 10%). This met our marks.", "The tetragonal phase's energy over the monoclinic's at 0 K, against the heats of that change in hot HfO2 and ZrO2: 28% too high on 2 values (mark 30%); the change is 98% off. This missed our marks.", "Whether the dopants with which one lab found a high remanent polarisation (Y, La, Sr, Ba, Nd, Sm and Er) favour polar over monoclinic HfO2, at 6.25%, more than those with a low one (Al, Ga, In, Mg, Co and Ni): 42 of 42 pairs go the right way. This met our marks. The order within either group wasn't tested.", "Which way HfO2's phases move with more Y, Sr, Ba, Mg or Ce, against experiment: 5 of 6 go the right way. This met our marks. The wrong one is Mg's.", "Other dopants weren't checked, nor the effects of vacancies or strain.", "VASP's r²SCAN+rVV10 differs by 6% on 23 energies (of 36 meV per formula unit on average).", "In undoped crystals, on 33 energies (of 47 meV per formula unit on average), the differences from the RPA are 6% for r²SCAN+rVV10, 33% for r²SCAN, 13% for PBEsol, 35% for LDA and 50% for HSE06.", "A doped cell's stress-free phases are searched twice, the second time harder. So a lower form may remain.", "Another quasi-random arrangement of the dopants changed 84 energies between phases by 24% on average, and 28 meV per formula unit at most."], "doubts": ["Some of these results are doubtful; see the notes after them."], "energy_over_the_polar_phase_meV_per_formula_unit": {"monoclinic (P2₁/c)": {"r²SCAN+rVV10": 49.1, "r²SCAN": 30.5, "PBEsol": 40.0, "HSE06": 19.0, "methods_agree_on_the_sign": "yes among these, but there is no value in LDA"}, "antipolar orthorhombic (Pbca)": {"r²SCAN+rVV10": -13.7, "r²SCAN": -10.6, "PBEsol": -11.1, "LDA": -12.6, "HSE06": -8.7, "methods_agree_on_the_sign": "yes"}, "tetragonal (P4₂/nmc)": {"r²SCAN+rVV10": 36.6, "r²SCAN": 40.2, "PBEsol": 34.8, "LDA": 22.1, "HSE06": 38.6, "methods_agree_on_the_sign": "yes"}, "best-oriented polar": {"r²SCAN+rVV10": 0.0, "r²SCAN": 0.0, "PBEsol": 0.0, "LDA": 0.0, "HSE06": 0.0, "methods_agree_on_the_sign": "too close to tell"}}, "lowest_of_these": {"r²SCAN+rVV10": "antipolar", "r²SCAN": "antipolar", "PBEsol": "antipolar", "LDA": "antipolar", "HSE06": "antipolar"}, "changes": {"from": "Hf0.5Zr0.5O2 with Ca on 3.12% of the cation sites and compensating vacancies on 1.56% of the O sites, stress-free", "the monoclinic (P2₁/c) phase's energy over that of the polar phase in the film's named orientation, in meV per formula unit": {"r²SCAN+rVV10": 81.1, "r²SCAN": 79.0, "PBEsol": 89.1, "HSE06": 78.7, "methods_agree_on_the_sign": "yes among these, but there is no value in LDA"}, "the antipolar orthorhombic (Pbca) phase's energy over that of the polar phase in the film's named orientation, in meV per formula unit": {"r²SCAN+rVV10": 1.0, "r²SCAN": 1.0, "PBEsol": 0.8, "LDA": 0.8, "HSE06": 0.4, "methods_agree_on_the_sign": "too close to tell"}, "the tetragonal (P4₂/nmc) phase's energy over that of the polar phase in the film's named orientation, in meV per formula unit": {"r²SCAN+rVV10": 1.3, "r²SCAN": 1.1, "PBEsol": 1.3, "LDA": 2.1, "HSE06": 1.2, "methods_agree_on_the_sign": "too close to tell"}, "the polar phase's gap, in eV": {"r²SCAN+rVV10": 0.0, "r²SCAN": -0.01, "PBEsol": 0.0, "LDA": 0.0, "HSE06": 0.0, "methods_agree_on_the_sign": "too close to tell"}, "the polar phase's last filled and first empty levels, in eV": {"HSE06": [0.0, 0.0]}}, "phases": {"polar orthorhombic (Pca2₁)": {"search": "PET-MAD relaxed 17 starts, of which 17 kept this phase, and r²SCAN+rVV10 refined 1.", "r²SCAN+rVV10": {"a_b_c_A": [5.251, 5.049, 5.083], "volume_per_cation_site_A3": 33.69, "by_element": {"Ca": {"coordination": 6.0, "bond_A": 2.299, "bader_charge_e": 1.58}, "Hf": {"coordination": 6.7, "bond_A": 2.129, "bader_charge_e": 2.73}, "Zr": {"coordination": 6.6, "bond_A": 2.143, "bader_charge_e": 2.69}, "O": {"coordination": 3.4, "bond_A": 2.137, "bader_charge_e": -1.36}}, "mean_anion_shifts_from_fluorite_A": {"tetragonal_along_a": 0.343, "polar_along_c": 0.274, "antipolar_along_c": 0.27}, "mean_stress_in_the_plane_GPa": 0.2, "rms_shift_from_the_pure_phase_A": 0.09}, "r²SCAN": {"a_b_c_A": [5.267, 5.06, 5.098]}, "PBEsol": {"a_b_c_A": [5.243, 5.044, 5.076]}, "LDA": {"a_b_c_A": [5.197, 5.007, 5.034]}, "gap_eV": {"r²SCAN+rVV10": 3.96, "r²SCAN": 4.03, "PBEsol": 3.56, "LDA": 3.53, "HSE06": 5.11}, "lowest_sites_found": [{"what": "anion vacancy", "bonded_sites": ["Ca", "Hf", "Zr"], "nearest_dopant_A": 2.0}]}, "monoclinic (P2₁/c)": {"search": "PET-MAD relaxed 18 starts, of which 18 kept this phase, and r²SCAN+rVV10 refined 2.", "r²SCAN+rVV10": {"a_b_c_A": [5.077, 5.175, 5.393], "angles_deg": [85.3, 88.5, 90.5], "volume_per_cation_site_A3": 35.29, "by_element": {"Ca": {"coordination": 5.8, "bond_A": 2.296, "bader_charge_e": 1.59}, "Hf": {"coordination": 6.2, "bond_A": 2.111, "bader_charge_e": 2.73}, "Zr": {"coordination": 6.2, "bond_A": 2.129, "bader_charge_e": 2.69}, "O": {"coordination": 3.2, "bond_A": 2.126, "bader_charge_e": -1.36}}, "mean_stress_in_the_plane_GPa": 2.8}, "r²SCAN": {"a_b_c_A": [5.089, 5.19, 5.422], "angles_deg": [85.1, 88.4, 90.5]}, "PBEsol": {"a_b_c_A": [5.073, 5.173, 5.394], "angles_deg": [85.2, 88.4, 90.4]}, "gap_eV": {"r²SCAN+rVV10": 4.23, "r²SCAN": 4.29, "PBEsol": 3.83, "HSE06": 5.37}, "last_filled_and_first_empty_levels'_shifts_from_the_polar_phase_eV": {"HSE06": [-0.09, 0.17]}, "lowest_sites_found": [{"what": "anion vacancy", "bonded_sites": ["Ca", "Hf", "Zr"], "nearest_dopant_A": 2.1}]}, "antipolar orthorhombic (Pbca)": {"search": "PET-MAD relaxed 22 starts, of which 22 kept this phase, and r²SCAN+rVV10 refined 3.", "r²SCAN+rVV10": {"a_b_c_A": [5.252, 5.03, 5.088], "angles_deg": [90.1, 90.0, 90.2], "volume_per_cation_site_A3": 33.6, "by_element": {"Ca": {"coordination": 6.0, "bond_A": 2.306, "bader_charge_e": 1.58}, "Hf": {"coordination": 6.7, "bond_A": 2.13, "bader_charge_e": 2.73}, "Zr": {"coordination": 6.7, "bond_A": 2.15, "bader_charge_e": 2.69}, "O": {"coordination": 3.4, "bond_A": 2.141, "bader_charge_e": -1.36}}, "mean_stress_in_the_plane_GPa": 1.2}, "r²SCAN": {"a_b_c_A": [5.264, 5.043, 5.102], "angles_deg": [90.1, 90.0, 90.2]}, "PBEsol": {"a_b_c_A": [5.245, 5.023, 5.08], "angles_deg": [90.1, 90.0, 90.2]}, "LDA": {"a_b_c_A": [5.203, 4.985, 5.038], "angles_deg": [90.2, 89.9, 90.1]}, "gap_eV": {"r²SCAN+rVV10": 4.27, "r²SCAN": 4.35, "PBEsol": 3.8, "LDA": 3.75, "HSE06": 5.42}, "last_filled_and_first_empty_levels'_shifts_from_the_polar_phase_eV": {"HSE06": [-0.11, 0.2]}, "lowest_sites_found": [{"what": "anion vacancy", "bonded_sites": ["Ca", "Hf", "Hf"], "nearest_dopant_A": 2.0}]}, "tetragonal (P4₂/nmc)": {"search": "PET-MAD relaxed 19 starts, of which 19 kept this phase, and r²SCAN+rVV10 refined 3.", "r²SCAN+rVV10": {"a_b_c_A": [5.19, 5.07, 5.071], "angles_deg": [89.9, 90.9, 90.4], "volume_per_cation_site_A3": 33.36, "by_element": {"Ca": {"coordination": 6.7, "bond_A": 2.319, "bader_charge_e": 1.58}, "Hf": {"coordination": 6.5, "bond_A": 2.133, "bader_charge_e": 2.73}, "Zr": {"coordination": 6.7, "bond_A": 2.155, "bader_charge_e": 2.7}, "O": {"coordination": 3.3, "bond_A": 2.147, "bader_charge_e": -1.36}}, "mean_stress_in_the_plane_GPa": -0.1, "rms_shift_from_the_pure_phase_A": 0.12, "share_of_Hf_and_Zr_with_eight_bonds_of_those_that_vacancies_allow": 1}, "r²SCAN": {"a_b_c_A": [5.214, 5.084, 5.084], "angles_deg": [89.8, 90.8, 90.3]}, "PBEsol": {"a_b_c_A": [5.177, 5.064, 5.064], "angles_deg": [89.9, 90.9, 90.5]}, "LDA": {"a_b_c_A": [5.117, 5.022, 5.025], "angles_deg": [89.9, 91.1, 90.7]}, "gap_eV": {"r²SCAN+rVV10": 4.48, "r²SCAN": 4.52, "PBEsol": 4.03, "LDA": 4.02, "HSE06": 5.64}, "last_filled_and_first_empty_levels'_shifts_from_the_polar_phase_eV": {"HSE06": [-0.07, 0.46]}, "lowest_sites_found": [{"what": "anion vacancy", "bonded_sites": ["Ca", "Hf", "Hf", "Zr"], "nearest_dopant_A": 2.1}]}, "best-oriented polar": {"search": "PET-MAD relaxed 22 starts, of which 22 kept this phase, and r²SCAN+rVV10 refined 2.", "r²SCAN+rVV10": {"a_b_c_A": [5.251, 5.049, 5.083], "volume_per_cation_site_A3": 33.69, "by_element": {"Ca": {"coordination": 6.0, "bond_A": 2.299, "bader_charge_e": 1.58}, "Hf": {"coordination": 6.7, "bond_A": 2.129, "bader_charge_e": 2.73}, "Zr": {"coordination": 6.6, "bond_A": 2.143, "bader_charge_e": 2.69}, "O": {"coordination": 3.4, "bond_A": 2.137, "bader_charge_e": -1.36}}, "mean_stress_in_the_plane_GPa": 0.2}, "r²SCAN": {"a_b_c_A": [5.267, 5.06, 5.098]}, "PBEsol": {"a_b_c_A": [5.243, 5.044, 5.076]}, "LDA": {"a_b_c_A": [5.197, 5.007, 5.034]}, "gap_eV": {"r²SCAN+rVV10": 3.96, "r²SCAN": 4.03, "PBEsol": 3.56, "LDA": 3.53, "HSE06": 5.11}, "last_filled_and_first_empty_levels'_shifts_from_the_polar_phase_eV": {"HSE06": [0.0, 0.0]}}, "non-polar orthorhombic (Pbcn)": {"not_found": "It wasn't found without stress, so it wasn't tried as a film."}}, "r²SCAN+rVV10_structure_of_the_polar_phase": {"cell_A": [[10.502, 0.009, -0.001], [-0.004, 10.099, -0.001], [-0.004, 0.009, 10.166]], "fractional_positions": {"Ca": "0.0115 0.0078 0.0058", "Hf": "0.0175 0.0100 0.4979; 0.9852 0.2404 0.7500; 0.0183 0.5051 0.4972; 0.9854 0.7413 0.2537; 0.2667 0.2407 0.4997; 0.2695 0.7434 0.4999; 0.4829 0.2422 0.2500; 0.4843 0.2407 0.7493; 0.5114 0.5050 0.0017; 0.5168 0.5080 0.5021; 0.4828 0.7414 0.2514; 0.7368 0.0122 0.7470; 0.7666 0.2421 0.9992; 0.7679 0.2413 0.4998; 0.7480 0.7375 0.0115", "Zr": "0.9861 0.2413 0.2479; 0.0142 0.5127 0.0020; 0.9911 0.7346 0.7327; 0.2333 0.0092 0.2507; 0.2323 0.0101 0.7506; 0.2627 0.2397 0.9982; 0.2355 0.5095 0.2489; 0.2354 0.5058 0.7513; 0.2662 0.7444 0.9989; 0.5168 0.0106 0.9992; 0.5172 0.0108 0.4985; 0.4852 0.7425 0.7495; 0.7376 0.0134 0.2455; 0.7346 0.5052 0.2541; 0.7353 0.5072 0.7542; 0.7645 0.7437 0.5016", "O": "0.1364 0.1493 0.1299; 0.1178 0.1463 0.3773; 0.1326 0.1445 0.6224; 0.1239 0.1567 0.8693; 0.0655 0.4146 0.1803; 0.1836 0.4091 0.4299; 0.0670 0.4102 0.6778; 0.1843 0.4158 0.9346; 0.1323 0.6494 0.1250; 0.1178 0.6449 0.3759; 0.1363 0.6432 0.6214; 0.1110 0.6458 0.8725; 0.0728 0.9069 0.2011; 0.1874 0.9133 0.4399; 0.0633 0.9117 0.6811; 0.1810 0.9008 0.9198; 0.3860 0.1063 0.1243; 0.3682 0.1085 0.3753; 0.3850 0.1078 0.6244; 0.3688 0.1042 0.8744; 0.3181 0.3416 0.1809; 0.4337 0.3417 0.4309; 0.3173 0.3395 0.6794; 0.4330 0.3405 0.9265; 0.3843 0.6056 0.1264; 0.3676 0.6072 0.3759; 0.3854 0.6058 0.6248; 0.3647 0.6070 0.8758; 0.3222 0.8423 0.1782; 0.4349 0.8421 0.4275; 0.3184 0.8403 0.6782; 0.4386 0.8412 0.9295; 0.6316 0.1472 0.1236; 0.6188 0.1465 0.3732; 0.6344 0.1470 0.6241; 0.6164 0.1444 0.8739; 0.5656 0.4088 0.1802; 0.6826 0.4094 0.4325; 0.5677 0.4110 0.6829; 0.6837 0.4142 0.9336; 0.6286 0.6415 0.1315; 0.6147 0.6454 0.3794; 0.6365 0.6432 0.6298; 0.6109 0.6424 0.8809; 0.5759 0.9034 0.1738; 0.6857 0.9107 0.4264; 0.5703 0.9105 0.6782; 0.6994 0.9102 0.9265; 0.8754 0.1177 0.1288; 0.8692 0.1053 0.3762; 0.8847 0.1067 0.6228; 0.8617 0.1161 0.8687; 0.8183 0.3468 0.1754; 0.9314 0.3421 0.4277; 0.8161 0.3419 0.6769; 0.9285 0.3529 0.9211; 0.8789 0.6095 0.1256; 0.8665 0.6075 0.3766; 0.8858 0.6013 0.6243; 0.8663 0.6441 0.8783; 0.8301 0.8496 0.1619; 0.9345 0.8388 0.4330; 0.8217 0.8425 0.6823"}}, "notes_on_the_results": {"doubts": ["The cell that is listed as the monoclinic phase is strongly distorted, and lies 38% of the way to the tetragonal phase.", "In LDA, the monoclinic phase relaxed to a structure nearer to the polar phase. It ended 0.33 Å rms from the pure polar phase, with 6 atoms over 0.7 Å from its sites, and 39% of the way to the monoclinic phase."]}, "run_times": ["one phase's search with PET-MAD, and its r²SCAN+rVV10 relaxations in our DFT code, 5 runs (95 atoms): 426 to 1,090 s each on 4 vCPUs (AMD EPYC).", "one phase's search with PET-MAD, and its r²SCAN+rVV10 relaxations in our DFT code, 5 runs (95 atoms): 590 to 1,316 s each on 8 vCPUs (AMD EPYC).", "tighter r²SCAN+rVV10 relaxations of the phases in our DFT code, 6 runs (95 atoms): 61 to 175 s each on 8 vCPUs (AMD EPYC, Intel Xeon).", "one phase's r²SCAN+rVV10 relaxations in our DFT code as a clamped film, with starts and steps from PET-MAD, 5 runs (95 atoms): 195 to 508 s each on 8 vCPUs (AMD EPYC, Intel Xeon).", "r²SCAN+rVV10 single points in our DFT code, with a search for lower electronic states and Bader charges (95 atoms): 1,520 s on 8 vCPUs (AMD EPYC).", "the phases, bands and saddle relaxed again in r²SCAN, in our DFT code, with steps from PET-MAD (95 atoms): 2,388 s on 8 vCPUs (AMD EPYC).", "tighter r²SCAN relaxations of the phases in our DFT code (95 atoms): 343 s on 8 vCPUs (AMD EPYC).", "r²SCAN single points in our DFT code, with a search for lower electronic states (95 atoms): 748 s on 8 vCPUs (AMD EPYC).", "the phases, bands and saddle relaxed again in PBEsol, in our DFT code, with steps from PET-MAD (95 atoms): 2,118 s on 8 vCPUs (Intel Xeon).", "tighter PBEsol relaxations of the phases in our DFT code (95 atoms): 183 s on 8 vCPUs (AMD EPYC).", "PBEsol single points in our DFT code, with a search for lower electronic states (95 atoms): 174 s on 8 vCPUs (AMD EPYC).", "the phases, bands and saddle relaxed again in LDA, in our DFT code, with steps from PET-MAD (95 atoms): 1,934 s on 8 vCPUs (Intel Xeon).", "tighter LDA relaxations of the phases in our DFT code (95 atoms): 114 s on 8 vCPUs (AMD EPYC).", "LDA single points in our DFT code, with a search for lower electronic states (95 atoms): 246 s on 8 vCPUs (AMD EPYC).", "HSE06 single points in our DFT code, with a search for lower electronic states (95 atoms): 6,985 s on 16 vCPUs (Intel Xeon)."]}